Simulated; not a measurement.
{"formula": "MgPd2Sn", "space_group": "Fm-3m", "property": "Bader charges", "method": {"name": "r²SCAN, with Bader's analysis of the density", "program": "our DFT code", "known_error": "In our tests on over 100 crystals, our DFT code's and VASP's mean charges of an element differed by 0.01 e in the median, and by about 0.3 e at most, in perchlorates, where our DFT code's match a calculation with all the electrons."}, "notes": ["A Bader charge is not an oxidation state: in a salt it's usually smaller, and in an alloy it also counts how the atoms share the space.", "Our own script averages the atoms' charges, and gives any maximum of the density on a bond between two like atoms of a non-metal or metalloid to those atoms.", "Electrons between the atoms, as in an electride, count as an atom's unless the density has a maximum there.", "The values leave out spin–orbit coupling."], "values": {"mean_charges_e": {"Mg": 1.62, "Pd": -0.97, "Sn": 0.32}, "mean_basin_volumes_Å3": {"Mg": 5.5, "Pd": 21.1, "Sn": 19.0}}, "structure": {"cell": {"a": 6.44}, "sites": [["Mg", "4a", 0, 0, 0], ["Pd", "8c", 0.25, 0.25, 0.25], ["Sn", "4b", 0.5, 0.5, 0.5]], "relaxed_in": "r²SCAN", "starting_structure": "a calculated one from the Open Quantum Materials Database"}, "ground_state": {"method": "r²SCAN", "program": "our DFT code", "energy_above_hull_meV_per_atom": 0, "magnetic_order": "none"}, "run_times": {"this_property": ["Our DFT code, r²SCAN single point with Bader charges (4 atoms, 15×15×15 k-mesh): 11 s on 4 vCPUs (AMD EPYC)."]}}